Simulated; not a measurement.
{"material": "amorphous La₂Si₂O₇", "defect": "La vacancy", "method": "These results are calculated by density functional theory, in the hybrid HSE06 unless a key names another functional. The film is modelled by 6 periodic cells, with no surface, which were chosen from 8 for a low energy, a wide gap and few dangling bonds. First the learned potential PET-MAD-S 1.6 quenched them from the melt at about 70 K/ps, with springs to keep hot anions from pairing. r²SCAN then aged each by keeping whichever of over 100 local disturbances lowered it, and r²SCAN+rVV10 relaxed it to zero stress. Plain r²SCAN then relaxed its atoms once more. Each site is a random La atom of a cell. The film only relaxes about the defect, and isn't melted or annealed with it. The search can move the defect by a bond or more, and to another place at each charge. Our plane-wave PAW DFT code relaxed each charge at fixed volume and spin, first in r²SCAN (500 eV) from distorted starts and from the neighbouring charges' structures, and then in HSE06 (450 eV) from the best of those, at Γ. Spin–orbit coupling and zero-point motion are left out. Charged cells have Kumagai and Oba's correction, and vertical levels that of Gake et al., both in our own code, with the film's dielectric constants from perturbation theory in r²SCAN, at Γ in one to three of its cells.", "known_error": "In our tests, mostly on vacancies, H and main-group guests in oxides and nitrides, a site's thermodynamic level in HSE06 moved by 0.05 eV in VASP at the same structures (root mean square), by 0.2 in a cell four times as large, and by 0.2 with 60% more starts, which moved a mean of six sites by 0.1. Most hardly moved, and a few by 1 eV or more. Those starts moved HSE06's vertical levels by 0.4 eV, and formation energies in both HSE06 and r²SCAN by 0.2, apart from two sites in Si₃N₄. Where we compared them, HSE06's gaps of such cells lay from about 1.5 eV under measured ones (SiO₂ and AlN) to about 1 over (Nb₂O₅), so whether a level near an edge is in a real film's gap isn't settled.", "check_against_measurements": "In HSE06, eleven vertical levels in amorphous oxides were 0.9 eV from measured absorption, photoemission and detrapping energies (root mean square), which misses our bar of 0.6, though an absorption also has the attraction that these leave out. The error in a change was 1.2 eV, against 2.1 for predicting none. HSE06's thermodynamic levels in two silicate glasses failed against redox potentials in melts: under 80% of pairs were in order, and changes were worse than predicting none. A melt compensates each charge and these cells don't, and the errors follow the defect's charge, by about 1 eV for each unit.", "definitions": "A level is the Fermi level at which two relaxed charges are equal in energy, whatever barrier lies between them. A vertical level keeps the atoms of its first charge, and has no attraction between electron and hole. Each method's edges are its own highest filled and lowest empty levels of the same cell with nothing added. They can be tail states, and they and the film's own traps can lie on the miscoordinated atoms that a fast quench leaves. U is the level at which a charge gains an electron less that at which it loses one. It is given only at sites where every carrier is on or beside the defect, so its mean needn't be the difference of the mean levels. A carrier counts as spread if under about half of it lies in a sphere of 15 atoms' volume. So small a cell can't hold a shallow, hydrogen-like state. A state with no unpaired electron is spin-restricted. Each method has its own state of each charge, which is the lowest that it found, except that one with a spread carrier has to be 0.7 eV lower to count, and one with a carrier trapped elsewhere 0.5 eV. Charges that weren't tried can be lower, as the film itself can trap further carriers. A bond is any contact within 0.45 Å of the covalent radii's sum that no third atom bridges at over 80°. Formation energies have the Fermi level at the method's own valence edge, and exchange atoms with double hcp La. They leave out what the glass itself gained, where undoing the defect shows a gain. An atom's spin or share is that in its Voronoi cell.", "charges_tried": ["−1", "−2", "−3"], "site": "3 of 6", "place_angstrom": [0.87, 11.96, 1.95], "bonds_of_the_La_that_was_there_in_r2scan": "O at 2.39, O at 2.43, O at 2.43, O at 2.45, O at 2.64, O at 2.78, O at 2.85, O at 2.97, O at 2.98 Å", "the_host_cells_atoms_by_number_of_bonds_in_r2scan": {"La": {"6": 5, "7": 5, "8": 8, "9": 2}, "O": {"2": 6, "3": 41, "4": 23}, "Si": {"4": 20}}, "structure_before_relaxing_made_from_the_r2scan_host": {"lattice_angstrom": [[11.81, 0.289, 0.08], [0.31, 12.136, 0.123], [0.08, 0.119, 11.095]], "positions_angstrom": {"La1": [2.9, 0.61, 9.01], "La2": [9.07, 11.28, 7.89], "La3": [2.31, 6.81, 6.13], "La4": [4.66, 9.2, 4.37], "La5": [11.25, 7.56, 8.66], "La6": [0.6, 5.82, 1.47], "La7": [6.81, 10.69, 10.8], "La8": [9.57, 10.45, 2.65], "La9": [7.9, 5.48, 3.85], "La10": [0.97, 10.53, 6.26], "La11": [8.56, 6.99, 11.6], "La12": [9.14, 1.71, 4.58], "La13": [5.06, 5.18, 8.79], "La14": [9.19, 1.2, 11.03], "La15": [0.75, 3.51, 7.18], "La16": [2.43, 9.13, 9.3], "La17": [5.68, 0.38, 2.59], "La18": [8.43, 3.97, 7.58], "La19": [3.41, 3.12, 1.04], "O20": [3.61, 7.03, 4.22], "O21": [7.1, 0.71, 9.63], "O22": [8.94, 7.86, 9.38], "O23": [3.94, 8.6, 0.26], "O24": [1.64, 11.87, 4.22], "O25": [6.65, 7.6, 4.76], "O26": [5.0, 1.09, 6.69], "O27": [6.82, 0.6, 4.6], "O28": [8.92, 9.14, 4.76], "O29": [3.34, 6.92, 8.65], "O30": [2.51, 10.79, 0.04], "O31": [4.67, 9.29, 6.69], "O32": [6.91, 8.97, 8.21], "O33": [2.03, 9.01, 4.79], "O34": [6.86, 9.89, 3.4], "O35": [3.17, 5.23, 2.19], "O36": [11.98, 10.16, 3.12], "O37": [2.94, 4.69, 10.07], "O38": [4.77, 1.83, 10.42], "O39": [10.56, 5.8, 10.9], "O40": [9.24, 3.58, 9.91], "O41": [4.37, 11.6, 4.32], "O42": [10.91, 11.25, 0.69], "O43": [5.34, 5.19, 3.84], "O44": [10.7, 5.78, 3.21], "O45": [1.29, 7.5, 2.7], "O46": [10.44, 9.49, 6.88], "O47": [10.03, 0.85, 8.82], "O48": [5.5, 2.84, 2.14], "O49": [9.65, 4.89, 5.37], "O50": [5.05, 7.22, 2.17], "O51": [1.03, 3.55, 1.19], "O52": [6.73, 11.1, 6.85], "O53": [10.39, 2.67, 6.82], "O54": [5.1, 10.7, 8.98], "O55": [7.32, 4.92, 1.54], "O56": [7.09, 2.51, 0.25], "O57": [8.72, 7.52, 6.82], "O58": [2.34, 10.97, 8.01], "O59": [1.3, 5.56, 8.09], "O60": [6.45, 3.23, 8.85], "O61": [10.83, 12.27, 6.54], "O62": [1.3, 6.91, 10.31], "O63": [0.58, 4.98, 5.29], "O64": [9.18, 10.7, 10.1], "O65": [11.88, 3.7, 9.9], "O66": [11.14, 1.9, 0.81], "O67": [4.91, 10.83, 1.3], "O68": [2.7, 1.45, 5.34], "O69": [0.65, 1.19, 7.76], "O70": [4.4, 5.44, 6.44], "O71": [7.17, 6.17, 8.38], "O72": [11.66, 9.65, 9.78], "O73": [9.96, 8.83, 0.77], "O74": [7.87, 11.76, 1.43], "O75": [10.86, 7.32, 5.41], "O76": [6.65, 8.42, 11.42], "O77": [1.23, 8.38, 7.42], "O78": [2.95, 1.18, 2.58], "O79": [3.14, 2.72, 7.54], "O80": [4.57, 3.16, 5.2], "O81": [2.78, 9.71, 2.43], "O82": [7.78, 1.22, 6.79], "O83": [5.24, 6.3, 10.8], "O84": [10.06, 0.36, 3.17], "O85": [8.05, 2.83, 2.81], "O86": [6.83, 4.41, 5.77], "O87": [8.32, 7.65, 2.77], "O88": [1.84, 1.67, 10.84], "O89": [10.46, 5.19, 8.32], "Si90": [5.71, 10.0, 7.66], "Si91": [2.77, 0.45, 4.03], "Si92": [7.58, 8.55, 3.9], "Si93": [3.86, 2.16, 6.22], "Si94": [6.98, 3.34, 1.68], "Si95": [10.54, 10.11, 10.84], "Si96": [2.23, 5.96, 9.38], "Si97": [3.55, 10.04, 1.01], "Si98": [6.31, 2.08, 9.98], "Si99": [10.89, 1.29, 7.54], "Si100": [7.85, 7.6, 8.21], "Si101": [5.18, 7.51, 0.56], "Si102": [0.5, 2.51, 0.08], "Si103": [10.47, 4.58, 9.84], "Si104": [1.49, 8.96, 3.25], "Si105": [4.2, 6.11, 3.05], "Si106": [10.94, 5.74, 4.8], "Si107": [9.76, 8.39, 5.94], "Si108": [5.27, 4.61, 5.38], "Si109": [6.45, 0.54, 6.17]}}, "gap_in_hse06_ev": 5.94, "gap_in_r2scan_ev": 4.68, "levels": [{"charges": "−1/−2", "above_valence_edge_in_hse06_ev": 2.48, "below_conduction_edge_in_hse06_ev": 3.46, "above_valence_edge_in_r2scan_ev": 1.45}, {"charges": "−2/−3", "above_valence_edge_in_hse06_ev": 1.94, "below_conduction_edge_in_hse06_ev": 4.0, "above_valence_edge_in_r2scan_ev": 1.28}, {"charges": "−1/−3", "above_valence_edge_in_hse06_ev": 2.21, "below_conduction_edge_in_hse06_ev": 3.73, "above_valence_edge_in_r2scan_ev": 1.37}], "vertical_levels": [{"from_charge": "−2", "to_charge": "−3", "above_valence_edge_in_hse06_ev": 4.01, "below_conduction_edge_in_hse06_ev": 1.93}, {"from_charge": "−3", "to_charge": "−2", "above_valence_edge_in_hse06_ev": 0.46, "below_conduction_edge_in_hse06_ev": 5.48}], "u_by_charge_in_hse06_ev": {"−2": -0.54}, "states_in_hse06": [{"charge": "−1", "unpaired_electrons": 0, "carriers": "on or beside the defect", "lowest_of_the_charges_tried_at_fermi_levels": "below 2.21 eV", "formation_energy_in_r2scan_ev": 13.5, "correction_included_in_hse06_ev": 0.47, "new_bonds_between_anions": ["O24–O36 at 1.43 Å"], "other_minima": [{"uncorrected_energy_over_this_in_hse06_ev": 0.76, "unpaired_electrons": 2}], "unpaired_electrons_tried_in_either_method": [0, 2], "starts": {"HSE06": 3, "r²SCAN": 24}, "largest_force_ev_per_angstrom": 0.039, "relaxed_positions_of_atoms_that_moved_over_0.15_angstrom": {"La1": [2.72, 0.69, 9.17], "La2": [9.0, 11.41, 8.03], "La5": [11.36, 7.73, 8.81], "La6": [0.78, 6.07, 1.45], "La8": [10.35, 9.87, 2.73], "La9": [7.78, 5.62, 3.93], "La10": [0.88, 10.53, 6.48], "La11": [8.7, 6.78, 11.53], "La12": [8.99, 1.37, 4.55], "La13": [5.08, 5.01, 8.85], "La14": [9.22, 1.01, 11.4], "La15": [0.66, 3.61, 7.31], "La16": [2.86, 9.18, 9.14], "La18": [8.47, 4.18, 7.59], "O21": [6.97, 0.6, 9.58], "O22": [8.95, 7.66, 9.34], "O23": [4.23, 8.57, 0.2], "O24": [1.49, 11.86, 4.14], "O26": [4.86, 0.99, 6.71], "O27": [6.59, 0.59, 4.62], "O29": [3.52, 6.88, 8.57], "O30": [2.68, 10.62, -0.15], "O31": [4.67, 9.14, 6.79], "O33": [2.12, 9.22, 4.79], "O34": [6.71, 9.88, 3.37], "O36": [12.87, 11.24, 3.2], "O38": [4.77, 2.11, 10.25], "O39": [10.97, 6.1, 10.81], "O40": [8.99, 4.55, 10.08], "O41": [4.2, 11.47, 4.16], "O42": [10.84, 11.09, 0.84], "O44": [11.04, 6.0, 3.18], "O45": [0.68, 8.43, 2.61], "O47": [9.85, 1.06, 9.0], "O48": [5.53, 2.85, 1.99], "O49": [9.67, 5.12, 5.25], "O50": [5.14, 7.09, 2.17], "O51": [0.95, 3.79, 1.13], "O53": [10.33, 2.77, 6.96], "O54": [5.1, 10.53, 9.02], "O55": [7.54, 4.74, 1.75], "O56": [7.19, 2.53, 0.08], "O59": [1.34, 5.67, 8.19], "O60": [6.62, 3.18, 8.71], "O61": [10.83, 12.34, 6.8], "O62": [1.59, 7.16, 10.33], "O63": [0.59, 5.2, 5.43], "O65": [11.65, 3.69, 9.96], "O66": [10.95, 2.1, 0.96], "O67": [4.94, 10.95, 1.17], "O68": [2.58, 1.27, 5.27], "O69": [0.55, 1.3, 7.99], "O71": [7.04, 6.17, 8.2], "O72": [11.64, 9.89, 9.62], "O73": [10.22, 8.59, 0.55], "O74": [7.7, 11.75, 1.34], "O75": [10.83, 7.55, 5.3], "O76": [6.86, 8.25, 11.49], "O78": [3.07, 1.32, 2.59], "O79": [2.98, 2.64, 7.46], "O80": [4.47, 3.03, 5.18], "O81": [3.12, 9.47, 2.35], "O82": [7.69, 1.11, 6.75], "O83": [5.39, 6.19, 10.81], "O84": [9.69, -0.35, 3.69], "O85": [8.05, 2.26, 2.53], "O87": [8.48, 7.79, 2.76], "O88": [1.75, 1.89, 10.85], "O89": [10.6, 5.3, 8.26], "Si91": [2.74, 0.44, 3.86], "Si93": [3.71, 2.02, 6.18], "Si94": [7.07, 3.18, 1.6], "Si96": [2.36, 6.07, 9.41], "Si97": [3.69, 10.0, 0.9], "Si99": [10.8, 1.41, 7.75], "Si101": [5.36, 7.4, 0.57], "Si102": [0.34, 2.59, 0.22], "Si103": [10.53, 4.87, 9.84], "Si104": [1.75, 9.41, 3.24], "Si106": [11.01, 5.95, 4.78], "Si108": [5.2, 4.46, 5.38], "Si109": [6.31, 0.47, 6.19]}}, {"charge": "−2", "unpaired_electrons": 1, "carriers": "on or beside the defect", "formation_energy_in_r2scan_ev": 14.96, "correction_included_in_hse06_ev": 1.18, "atoms_with_most_spin": [{"atom": "O24", "spin": 0.73, "from_where_the_vacancy_was_made_angstrom": 2.6, "bonds": "Si at 1.67, La at 2.63 Å"}, {"atom": "O36", "spin": 0.2, "from_where_the_vacancy_was_made_angstrom": 2.4, "bonds": "Si at 1.62, La at 2.35, La at 2.68 Å"}], "other_minima": [{"uncorrected_energy_over_this_in_hse06_ev": 0.14, "unpaired_electrons": 1}, {"uncorrected_energy_over_this_in_hse06_ev": 0.73, "unpaired_electrons": 1}], "unpaired_electrons_tried_in_either_method": [1], "starts": {"HSE06": 3, "r²SCAN": 13}, "largest_force_ev_per_angstrom": 0.017, "relaxed_positions_of_atoms_that_moved_over_0.15_angstrom": {"La1": [2.68, 0.65, 9.11], "La2": [9.06, 11.38, 8.17], "La3": [2.45, 6.79, 6.22], "La5": [11.36, 7.71, 8.8], "La6": [0.75, 5.98, 1.45], "La7": [6.65, 10.68, 10.9], "La8": [10.42, 9.74, 2.71], "La10": [0.83, 10.45, 6.34], "La11": [8.62, 6.79, 11.44], "La12": [8.96, 1.24, 4.47], "La13": [5.07, 4.97, 8.87], "La14": [9.22, 0.87, 11.71], "La15": [0.66, 3.6, 7.29], "La16": [2.86, 9.18, 9.08], "La17": [5.5, 0.41, 2.63], "La18": [8.49, 4.18, 7.58], "O21": [6.93, 0.59, 9.51], "O22": [8.94, 7.69, 9.27], "O23": [4.11, 8.59, 0.27], "O24": [1.39, 12.21, 4.48], "O25": [6.7, 7.6, 4.57], "O26": [4.93, 1.01, 6.81], "O27": [6.57, 0.57, 4.66], "O28": [8.8, 9.28, 4.73], "O29": [3.52, 6.87, 8.58], "O30": [2.55, 10.6, -0.19], "O31": [4.66, 9.13, 6.75], "O33": [2.21, 8.96, 4.87], "O34": [6.64, 9.87, 3.29], "O36": [12.31, 10.64, 3.76], "O37": [2.98, 4.81, 10.17], "O38": [4.81, 2.13, 10.28], "O39": [10.94, 6.08, 10.83], "O40": [8.97, 4.59, 10.05], "O41": [4.05, 11.47, 4.31], "O42": [10.91, 10.97, 0.82], "O44": [10.92, 5.87, 3.17], "O45": [0.75, 8.02, 2.69], "O47": [9.93, 0.97, 9.09], "O48": [5.54, 2.85, 1.96], "O49": [9.7, 5.07, 5.33], "O50": [5.12, 7.09, 2.15], "O51": [0.96, 3.7, 1.16], "O53": [10.36, 2.76, 7.07], "O54": [5.02, 10.53, 8.97], "O55": [7.51, 4.77, 1.69], "O56": [7.25, 2.51, 0.07], "O57": [8.61, 7.52, 6.7], "O60": [6.64, 3.18, 8.71], "O61": [10.85, 12.33, 6.83], "O62": [1.55, 7.17, 10.31], "O63": [0.59, 5.23, 5.41], "O64": [8.99, 10.63, 10.38], "O65": [11.63, 3.66, 9.99], "O66": [10.95, 2.05, 0.99], "O67": [4.72, 10.97, 1.26], "O69": [0.6, 1.32, 8.01], "O71": [7.04, 6.16, 8.22], "O72": [11.32, 9.95, 9.44], "O73": [10.25, 8.51, 0.5], "O74": [7.36, 11.96, 1.31], "O75": [10.74, 7.53, 5.22], "O76": [6.79, 8.33, 11.46], "O78": [3.05, 1.36, 2.72], "O80": [4.66, 3.06, 5.28], "O81": [2.85, 9.58, 2.4], "O82": [7.77, 1.03, 6.76], "O83": [5.38, 6.25, 10.78], "O84": [9.38, -0.25, 3.09], "O85": [8.08, 2.37, 2.58], "O87": [8.46, 7.8, 2.68], "O88": [1.74, 1.84, 10.83], "O89": [10.63, 5.3, 8.27], "Si92": [7.58, 8.66, 3.74], "Si94": [7.07, 3.19, 1.58], "Si96": [2.35, 6.07, 9.42], "Si99": [10.83, 1.38, 7.82], "Si102": [0.33, 2.53, 0.22], "Si103": [10.52, 4.85, 9.85], "Si104": [1.59, 9.18, 3.4], "Si106": [10.99, 5.91, 4.78], "Si107": [9.62, 8.48, 5.9]}}, {"charge": "−3", "unpaired_electrons": 0, "lowest_of_the_charges_tried_at_fermi_levels": "above 2.21 eV", "formation_energy_in_r2scan_ev": 16.23, "correction_included_in_hse06_ev": 2.22, "other_minima": [{"uncorrected_energy_over_this_in_hse06_ev": 0.23, "unpaired_electrons": 0}], "unpaired_electrons_tried_in_either_method": [0], "starts": {"HSE06": 2, "r²SCAN": 9}, "largest_force_ev_per_angstrom": 0.035, "relaxed_positions_of_atoms_that_moved_over_0.15_angstrom": {"La8": [9.81, 10.45, 2.69], "La10": [0.93, 10.49, 6.05], "La12": [8.98, 1.82, 4.73], "La19": [3.36, 2.98, 1.12], "O24": [1.71, 11.8, 4.34], "O26": [4.98, 1.14, 6.88], "O27": [6.63, 0.79, 4.72], "O30": [2.66, 10.81, -0.22], "O33": [2.19, 8.92, 4.73], "O36": [11.86, 9.98, 3.64], "O42": [10.75, 11.18, 0.69], "O45": [1.28, 7.59, 2.54], "O57": [8.69, 7.41, 6.72], "O64": [9.06, 10.56, 10.07], "O66": [11.0, 2.03, 0.77], "O69": [0.63, 1.27, 7.93], "O73": [10.0, 8.69, 0.68], "O78": [3.22, 1.24, 2.74], "O81": [2.65, 9.79, 2.34], "O83": [5.33, 6.43, 10.73], "O84": [9.52, 0.24, 3.57]}}]}